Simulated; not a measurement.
{"formula": "Ba3Mg3Al8", "space_group": "Immm", "property": "optical response and colour of a metal", "method": {"name": "r²SCAN", "program": "dft", "known_error": "In our tests on 21 metals, its reflectance near 633 nm missed the measured one by 4 percentage points in the median, but by 19 to 28 in copper, TiN and AuAl₂, and in an earlier test by 38 in VN."}, "notes": ["The spectrum is that of independent particles, without local fields or spin–orbit coupling. The free electrons' damping isn't calculated, but taken as 0.1 eV. The transitions between bands are smeared by 0.1 eV, and their lifetimes, which would smooth peaks and dips, are left out.", "A reflectance is a flat surface's at normal incidence, and the colour is that of its mirror reflection in daylight. They and ε are means over polarisations. The film is free-standing and has that mean ε, and the sunlight is AM1.5G. The sphere is far smaller than the wavelength, and a value for a range is a mean over photon energy.", "The lowest plasmon is taken as the first energy at which ε₁ rises through zero with an ε₂ under 2, or under 5 if that zero is sharp. The strongest peak of energy loss can lie far higher. Over 8 eV ε₁ often grazes zero, so the plasmon can be many eV wide, and another zero could have counted. Its energy hasn't been tested against measurement."], "values": {"unscreened_plasma_energy_of_free_electrons_eV": 3.04, "least_unscreened_plasma_energy_over_polarisations_eV": 2.37, "polarisation_of_plasmon_and_onset": "along c", "lowest_plasmon_eV": 11.35, "interband_onset_eV": null, "reflectance_percent": {"450 nm": 63, "550 nm": 59, "633 nm": 60, "650 nm": 59}, "permittivity_at_633_nm": {"ε1": -0.86, "ε2": 28}, "interband_ε2": {"0.5 eV": 42, "0.75 eV": 36, "1 eV": 25, "1.25 eV": 32, "1.5 eV": 31, "2 eV": 27, "3 eV": 15, "5 eV": 3.4}, "plasmonic_quality_−ε1/ε2_at_633_nm": 0.03, "colour_CIELAB": {"L*": 82, "a*": 1, "b*": -3, "C*": 3}, "sunlight_absorbed_by_an_opaque_piece_percent": 40, "daylight_through_a_10_nm_film_percent": 17, "width_of_hyperbolic_range_eV": 0.0, "absorption_of_a_small_sphere_in_water_um2_per_um3": {"400 to 700 nm": 12, "700 to 1350 nm": 4.3}, "mean_interband_ε2_from_800_to_2500_nm": 32}, "structure": {"cell": {"a": 4.714, "b": 10.463, "c": 14.448}, "sites": [["Ba", "2a", 0, 0, 0], ["Ba", "4i", 0, 0, 0.3048], ["Mg", "2d", 0.5, 0, 0.5], ["Mg", "4h", 0, 0.2066, 0.5], ["Al", "8l", 0, 0.2679, 0.1545], ["Al", "8l", 0, 0.3664, 0.3352]], "relaxed_in": "r²SCAN", "starting_structure": "a calculated one from the Alexandria database"}, "ground_state": {"method": "r²SCAN", "program": "dft", "energy_above_hull_meV_per_atom": 40, "magnetic_order": "none"}, "notes_on_the_results": {"notes": ["The free electrons' plasma energy is 3.04 eV (3.2 along a, 2.4 along b and 3.4 along c). The plasmon is given for light polarised along c, where the crystal conducts best. That polarisation's ε₁ first rises through zero at 0.96 eV, but with an ε₂ of 27 that is too damped to count as a plasmon. The lowest zero that is sharp, or has little loss, is the plasmon at 11.35 eV.", "Up to 8 eV, the mean ε₂ of the transitions between bands has a local peak of 33 at 1.4 eV. For light polarised along c, the ε₂ of the transitions between bands is already over 1 at 0.3 eV, the lowest energy that is looked at, so no onset is given. A clear window, in which it stays under 1 just above the plasmon, is looked for only where the plasmon lies under 5 eV.", "At 633 nm, by axis, ε is −0.13 + 29i along a, −4.6 + 26i along b and 2.2 + 29i along c. Depending on the polarisation, it reflects 59% along a, 61% along b and 58% along c, a contrast of 3 points.", "The absorption of a small sphere of it in water has no strong, clear peak between 0.5 and 5 eV, but rises to 139 μm² per μm³ by 5 eV. The sphere's plasmon needs ε₁ near −3.5 and a small ε₂.", "From 1.55 eV to 2.04 eV, ε₁ is negative for one polarisation and positive for another, and that is the widest of several such stretches. But to count as hyperbolic it has to be larger in size than ε₂ in both, and no such range is 0.05 eV wide. Within that stretch it comes nearest at 1.89 eV, where ε is 0.63 + 29i along a, −3.1 + 28i along b and 3.1 + 28i along c."]}, "run_times": {"this_property": ["r²SCAN single point with independent-particle optics (14 atoms, 189 k-points, 157 bands, k·p interpolation between the k-points): 2.1 min on 4 vCPUs (AMD EPYC)."]}}